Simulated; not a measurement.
{"formula": "La4RhSn8", "space_group": "Pmm2", "property": "orbital make-up of the electronic states", "method": {"name": "r²SCAN, with Löwdin's projections of the states", "program": "our DFT code", "known_error": "In our tests on 61 crystals, our DFT code and VASP agreed within 0.05 eV on a centre and 1 point on a share nine times in ten, but another choice of orbitals often changes a share by 10 to 60% of itself, and typically moves a centre by 0.1 eV, or by 0.3 for an early metal's d and 0.7 for a metal's p."}, "notes": ["Our DFT code projects the states on free atoms' orbitals, made orthogonal by Löwdin's method, and our own script averages over energy, so counts and shares are approximate.", "A shell's centre is the mean energy of the middle 80% of its filled states, over all its element's atoms, and its marks are the means around their 10% and 90% points. Its count includes its share of the bonds, so a formally empty shell has one too.", "Energies are from the Fermi level, and states are counted down to −12 eV, or −17 for La 5d, Sn 5s and Sn 5p. A shell may have gaps between its marks, so its centre is a mean and needn't be a level. Weight in a distant band can pull a mark far out, and the centre too.", "Densities of states are of both spins, and are converged to about 5%, except beside narrow peaks and in dips. Those at the Fermi level are averaged over about 0.1 eV, so beside a steep edge they take in its tail.", "The rest of the states lies in shells that aren't named, such as most elements' outer s, or in no orbital, as between the atoms. Most metals' empty p shells aren't projected on, so their neighbours' counts and shares take in part of that weight.", "The d shell of La is wide enough to take in part of the neighbours' states, so its weight in the filled states and at the Fermi level can be too high.", "The f shell of La is empty in the free atom, so its count is mixed in from other states, and its weight in the filled states and at the Fermi level depends much on the projection.", "These states are calculated without spin–orbit coupling, which would split Sn 5p."], "values": {"filled_shells": {"La 5d": {"electrons_per_atom": 2.2, "centre_eV": -1.86, "lower_mark_eV": -6.7, "upper_mark_eV": -0.3}, "La 4f": {"electrons_per_atom": 0.1, "centre_eV": -1.24, "lower_mark_eV": -4.6, "upper_mark_eV": -0.2}, "Rh 4d": {"electrons_per_atom": 8.5, "centre_eV": -2.41, "lower_mark_eV": -4.0, "upper_mark_eV": -0.8}, "Sn 5s": {"electrons_per_atom": 1.4, "centre_eV": -7.0, "lower_mark_eV": -8.8, "upper_mark_eV": -3.5}, "Sn 5p": {"electrons_per_atom": 2.6, "centre_eV": -2.07, "lower_mark_eV": -5.9, "upper_mark_eV": -0.4}}, "states_at_the_fermi_level_per_eV_per_atom": 0.51, "mean_states_per_eV_per_atom_in_ranges_from_the_fermi_level": {"−1.5 to 0 eV": 0.83, "−0.3 to 0 eV": 0.65, "0 to 0.3 eV": 0.42, "0 to 1.5 eV": 0.42}, "shares_at_the_fermi_level_percent": {"Sn 5p": 45, "La 5d": 35, "Rh 4d": 9, "La 4f": 5, "Sn 5s": 3, "the rest": 3}, "states_at_the_fermi_level_per_eV_per_atom_of_its_element": {"La 5d": 0.59, "La 4f": 0.075, "Rh 4d": 0.59, "Sn 5s": 0.028, "Sn 5p": 0.37}}, "structure": {"cell": {"a": 4.503, "b": 4.599, "c": 17.911}, "sites": [["La", "1a", 0, 0, 0], ["La", "1b", 0, 0.5, 0.4955], ["La", "1c", 0.5, 0, 0.205], ["La", "1d", 0.5, 0.5, 0.7093], ["Rh", "1a", 0, 0, 0.791], ["Sn", "1a", 0, 0, 0.3527], ["Sn", "1a", 0, 0, 0.6465], ["Sn", "1b", 0, 0.5, 0.1563], ["Sn", "1b", 0, 0.5, 0.8644], ["Sn", "1c", 0.5, 0, 0.5434], ["Sn", "1c", 0.5, 0, 0.8646], ["Sn", "1d", 0.5, 0.5, 0.0488], ["Sn", "1d", 0.5, 0.5, 0.348]], "relaxed_in": "r²SCAN", "starting_structure": "a calculated one from the Alexandria database"}, "ground_state": {"method": "r²SCAN", "program": "our DFT code", "energy_above_hull_meV_per_atom": 32, "magnetic_order": "none"}, "notes_on_the_results": {"notes": ["Within 1.5 eV of the Fermi level the density of states, per eV and atom and averaged over about 0.1 eV, is highest (1.01) at −0.60 eV. It stays above half of that from −2.93 to +0.03 eV, which reaches beyond those 1.5 eV. Within 1.5 eV of the Fermi level it is lowest (0.26) at +0.90 eV."]}, "run_times": {"this_property": ["Our DFT code, r²SCAN single point with density of states (13 atoms, 192 k-points, 840-point k-mesh for the density of states): 1.7 min on 16 vCPUs (AMD EPYC)."]}}